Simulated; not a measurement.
{"formula": "K3BiNp2Se6", "space_group": "C2/m", "property": "magnetic ground state among collinear orders", "method": {"name": "r²SCAN+rVV10", "program": "dft", "known_error": "On compounds of Ce, Yb and the actinides in our tests, it told rightly whether a magnet has a net moment or is an antiferromagnet in 29 of 41, and gave moments to 30 of 43 that have no magnetic order."}, "notes": ["The moments are spins alone, and a site's is that within a sphere whose radius is about 0.4 of its atom's shortest bond.", "The values with spin–orbit coupling rest on a further run, with no atom moved and the spins started along c. All the others leave it out. A small change in an actinide's spin doesn't show that the coupling matters little.", "A partly filled 5f shell has several states in r²SCAN, and a calculation can end in one that is up to 0.1 eV per atom above the lowest, with another gap and another ranking of the magnetic orders.", "The moments on neptunium are the spins alone, without the orbital moment, which opposes the spin and is usually as large or larger. The real moments on neptunium, and their order, may be quite different, or they may vanish.", "r²SCAN puts the filled 5f levels of neptunium too high and the empty ones too low, so the real gap may be much wider than r²SCAN's.", "The ground state's band edges weren't searched for again with spin–orbit coupling, so its gap with that may be too wide. The ground state's two gaps alone don't show whether spin–orbit coupling has inverted the bands.", "With spin–orbit coupling a gap in r²SCAN+rVV10 is usually too narrow, unless the bands are inverted, so it needn't be nearer the real one than the gap without."], "caution": "Some of these results are doubtful; see the notes after them.", "values": {"magnetic_order": "antiferromagnetic", "kind_of_order_is_decided_in_this_method": false, "net_moment_μB_per_formula_unit": 0.0, "site_moments_μB": {"Np": [3.75, -3.75]}, "with_spin_orbit": {"sizes_of_spin_moments_μB": {"Np": 3.61}}, "without_it_on_the_same_k_points": {"sizes_of_spin_moments_μB": {"Np": 3.75}}, "list_of_orders_from_another_structure_or_filling": [{"order": "spins opposed in half of the Np–Np pairs at 4.30 Å, none at 4.32 Å and half at 7.93 Å", "energy_meV_per_magnetic_atom": -206}, {"order": "spins opposed in half of the Np–Np pairs at 4.30 Å, all at 4.32 Å and all at 7.93 Å", "energy_meV_per_magnetic_atom": -206}, {"order": "spins opposed in half of the Np–Np pairs at 4.30 Å, all at 4.32 Å and half at 7.93 Å", "energy_meV_per_magnetic_atom": -206}, {"order": "spins opposed in half of the Np–Np pairs at 4.30 Å, all at 4.32 Å and none at 7.93 Å", "energy_meV_per_magnetic_atom": -206}, {"order": "the ground state's order (spins opposed in none of the Np–Np pairs at 4.30 Å, all at 4.32 Å and none at 7.93 Å)", "energy_meV_per_magnetic_atom": -205}, {"order": "spins opposed in all of the Np–Np pairs at 4.30 Å, all at 4.32 Å and all at 7.93 Å", "energy_meV_per_magnetic_atom": -202}, {"order": "parallel spins", "energy_meV_per_magnetic_atom": 0}]}, "structure": {"cell": {"a": 7.474, "b": 12.863, "c": 7.944, "beta": 108.02}, "sites": [["K", "2a", 0, 0, 0], ["K", "4g", 0, 0.3354, 0], ["Bi", "2d", 0, 0.5, 0.5], ["Np", "4h", 0, 0.168, 0.5], ["Se", "4i", 0.2374, 0, 0.7127], ["Se", "8j", 0.2389, 0.3329, 0.7141]], "relaxed_in": "r²SCAN+rVV10", "starting_structure": "a calculated one from the Alexandria database"}, "ground_state": {"method": "r²SCAN+rVV10", "program": "dft", "energy_above_hull_meV_per_atom": 0}, "notes_on_the_results": {"notes": ["By their coarse meshes of k-points, the list's energies can be several meV off.", "The runs in the list of orders had another structure, spin state or filling of the orbitals than the ground state, so their energies don't measure the coupling of its spins.", "Spins are parallel out to 4.29 Å, and opposed in all of the Np–Np pairs at 4.32 Å. The spins form (010) layers 2.1 to 4.3 Å apart, two up and two down.", "This is the lowest state found from 12 collinear starts. The list's distances and energies, per Np, are from rougher runs with fewer k-points, on the structure relaxed from parallel spins. With the two compared states relaxed and with the full k-points, this state lies 212 meV per Np below parallel spins. The order that is lowest in the list has no final run to set against this one, so the pattern of the opposed spins is in doubt. The list leaves out further states, from −203 up.", "A run with spin–orbit coupling can settle in several states, so it was started both afresh and from the saved density of a run without the coupling. The start from the density gives the values with the coupling, since it ended 184 meV per Np atom below the fresh start, which had a gap of 0.44 eV. These starts can't rule out a still lower state. Each run that read the density was on the DFT code, and its time includes a repeat of the run that saved it.", "Its orders lie further apart than couplings of spins could put them, mostly by their fillings of the 5f orbitals, so the order is in doubt."]}}